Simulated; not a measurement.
{"formula": "RbMgPO4·6H2O", "space_group": "Pmn2_1", "property": "Raman spectrum", "method": {"name": "harmonic modes at Γ, from force constants by displacements in r²SCAN+rVV10, and Born charges and Raman tensors by perturbation theory in r²SCAN, with Placzek's formula for a powder's areas at 532 nm and 300 K, off resonance", "program": "The DFT code, with our own scripts for the modes, their symmetries and their areas", "known_error": "In our tests on 40 insulators, half of 110 measured Raman lines were met within 1.4%, and nine in ten within 7%; the line of largest area was the one that is measured strongest in 8 of 10 crystals (whose spectra we took from memory), and no efficiency was set against a measured one."}, "notes": ["Strongest means of largest area. Widths aren't calculated, and a narrow line may stand taller.", "A mode whose frequency is imaginary or zero has no Raman strength.", "Only a few kinds of bond are examined in naming a mode's motion, so it may also stretch others.", "A negative frequency is an imaginary one.", "Stability away from Γ wasn't calculated.", "The remaining notes are on the crystal's structure and ground state.", "The gap in r²SCAN+rVV10 is typically 20 to 30% too narrow, by our tests."], "caution": "Some of these results are doubtful; see the notes after them.", "structure": {"cell": {"a": 6.735, "b": 6.105, "c": 11.235}, "sites": [["Rb", "2a", 0, 0.1615, 0.0104], ["Mg", "2a", 0, 0.1063, 0.3579], ["H", "2a", 0, 0.6543, 0.3903], ["H", "2a", 0, 0.7641, 0.5201], ["H", "4b", 0.1188, 0.4864, 0.2376], ["H", "4b", 0.2032, 0.2897, 0.5456], ["H", "4b", 0.1762, 0.6922, 0.925], ["H", "4b", 0.1737, 0.9015, 0.7117], ["H", "4b", 0.2523, 0.8524, 0.2247], ["P", "2a", 0, 0.5194, 0.7218], ["O", "2a", 0, 0.421, 0.2774], ["O", "2a", 0, 0.5451, 0.8576], ["O", "2a", 0, 0.7483, 0.6616], ["O", "2a", 0, 0.7939, 0.4325], ["O", "4b", 0.1882, 0.3965, 0.6805], ["O", "4b", 0.2144, 0.0062, 0.2409], ["O", "4b", 0.2258, 0.2153, 0.4682]], "relaxed_in": "r²SCAN+rVV10", "starting_structure": "a measured one from the Crystallography Open Database"}, "values": {"lines_allowed_by_symmetry": 147, "strongest_line_cm-1": 3311, "strongest_line_percent_of_area": 28, "strongest_line_efficiency_1e-9_per_cm_per_sr": 66, "total_efficiency_1e-9_per_cm_per_sr": 240, "lines": [{"frequency_cm-1": -24, "symmetry": "A2", "area_percent_of_strongest": null, "kinetic_energy_and_motion": "O 78%; shifts H₂O groups"}, {"frequency_cm-1": 32, "symmetry": "B1", "area_percent_of_strongest": null, "kinetic_energy_and_motion": "O 60%, Rb 35%"}, {"frequency_cm-1": 33, "symmetry": "A2", "area_percent_of_strongest": null, "kinetic_energy_and_motion": "Rb 81%, O 17%"}, {"frequency_cm-1": 45, "symmetry": "A1", "area_percent_of_strongest": null, "kinetic_energy_and_motion": "Rb 57%, O 30%"}, {"frequency_cm-1": 47, "symmetry": "B2", "area_percent_of_strongest": null, "kinetic_energy_and_motion": "Rb 76%, O 20%"}, {"frequency_cm-1": 66, "symmetry": "A1", "area_percent_of_strongest": "<1", "kinetic_energy_and_motion": "O 49%, Rb 35%"}, {"frequency_cm-1": 66, "symmetry": "B1", "area_percent_of_strongest": "<1", "kinetic_energy_and_motion": "O 64%, Rb 31%"}, {"frequency_cm-1": 68, "symmetry": "A2", "area_percent_of_strongest": 1, "kinetic_energy_and_motion": "O 87%; shifts H₂O groups"}, {"frequency_cm-1": 74, "symmetry": "A1", "area_percent_of_strongest": "<1", "kinetic_energy_and_motion": "Rb 61%, O 34%"}, {"frequency_cm-1": 85, "symmetry": "B2", "area_percent_of_strongest": "<1", "kinetic_energy_and_motion": "Rb 72%, O 22%"}, {"frequency_cm-1": 100, "symmetry": "B1", "area_percent_of_strongest": "<1", "kinetic_energy_and_motion": "O 85%"}, {"frequency_cm-1": 107, "symmetry": "B2", "area_percent_of_strongest": "<1", "kinetic_energy_and_motion": "O 66%"}, {"frequency_cm-1": 109, "symmetry": "A2", "area_percent_of_strongest": 2, "kinetic_energy_and_motion": "O 82%"}, {"frequency_cm-1": 114, "symmetry": "A1", "area_percent_of_strongest": "<1", "kinetic_energy_and_motion": "O 85%"}, {"frequency_cm-1": 124, "symmetry": "B2", "area_percent_of_strongest": 1, "kinetic_energy_and_motion": "O 82%; shifts H₂O groups"}, {"frequency_cm-1": 132, "symmetry": "B1", "area_percent_of_strongest": "<1", "kinetic_energy_and_motion": "O 95%"}, {"frequency_cm-1": 137, "symmetry": "A2", "area_percent_of_strongest": "<1", "kinetic_energy_and_motion": "O 91%"}, {"frequency_cm-1": 139, "symmetry": "A1", "area_percent_of_strongest": 1, "kinetic_energy_and_motion": "O 81%; shifts H₂O groups"}, {"frequency_cm-1": 145, "symmetry": "B2", "area_percent_of_strongest": "<1", "kinetic_energy_and_motion": "O 84%"}, {"frequency_cm-1": 151, "symmetry": "B1", "area_percent_of_strongest": "<1", "kinetic_energy_and_motion": "O 91%; shifts H₂O groups"}, {"frequency_cm-1": 157, "symmetry": "A1", "area_percent_of_strongest": 1, "kinetic_energy_and_motion": "O 72%"}, {"frequency_cm-1": 163, "symmetry": "A2", "area_percent_of_strongest": "<1", "kinetic_energy_and_motion": "O 88%; shifts H₂O groups"}, {"frequency_cm-1": 169, "symmetry": "A1", "area_percent_of_strongest": 3, "kinetic_energy_and_motion": "O 63%, Mg 22%"}, {"frequency_cm-1": 171, "symmetry": "B2", "area_percent_of_strongest": "<1", "kinetic_energy_and_motion": "O 77%"}, {"frequency_cm-1": 179, "symmetry": "A2", "area_percent_of_strongest": "<1", "kinetic_energy_and_motion": "O 88%; shifts H₂O groups"}, {"frequency_cm-1": 182, "symmetry": "B1", "area_percent_of_strongest": "<1", "kinetic_energy_and_motion": "O 87%"}, {"frequency_cm-1": 205, "symmetry": "B2", "area_percent_of_strongest": "<1", "kinetic_energy_and_motion": "O 55%, Mg 26%, P 15%"}, {"frequency_cm-1": 218, "symmetry": "A2", "area_percent_of_strongest": "<1", "kinetic_energy_and_motion": "O 91%; shifts H₂O groups"}, {"frequency_cm-1": 219, "symmetry": "B1", "area_percent_of_strongest": "<1", "kinetic_energy_and_motion": "O 75%, Mg 17%; shifts H₂O groups"}, {"frequency_cm-1": 232, "symmetry": "A1", "area_percent_of_strongest": "<1", "kinetic_energy_and_motion": "O 69%, Mg 25%; shifts H₂O groups"}, {"frequency_cm-1": 235, "symmetry": "B2", "area_percent_of_strongest": "<1", "kinetic_energy_and_motion": "O 91%; shifts H₂O groups"}, {"frequency_cm-1": 235, "symmetry": "A1", "area_percent_of_strongest": "<1", "kinetic_energy_and_motion": "O 79%; shifts H₂O groups"}, {"frequency_cm-1": 238, "symmetry": "B2", "area_percent_of_strongest": "<1", "kinetic_energy_and_motion": "O 75%, Mg 17%; shifts H₂O groups"}, {"frequency_cm-1": 242, "symmetry": "B1", "area_percent_of_strongest": "<1", "kinetic_energy_and_motion": "O 82%; shifts H₂O groups"}, {"frequency_cm-1": 249, "symmetry": "A2", "area_percent_of_strongest": "<1", "kinetic_energy_and_motion": "O 65%, Mg 26%"}, {"frequency_cm-1": 250, "symmetry": "B2", "area_percent_of_strongest": "<1", "kinetic_energy_and_motion": "O 75%, Mg 17%; shifts H₂O groups"}, {"frequency_cm-1": 260, "symmetry": "A1", "area_percent_of_strongest": 1, "kinetic_energy_and_motion": "O 85%; shifts H₂O groups"}, {"frequency_cm-1": 265, "symmetry": "A2", "area_percent_of_strongest": "<1", "kinetic_energy_and_motion": "O 86%; shifts H₂O groups"}, {"frequency_cm-1": 274, "symmetry": "B1", "area_percent_of_strongest": "<1", "kinetic_energy_and_motion": "O 86%; shifts H₂O groups"}, {"frequency_cm-1": 284, "symmetry": "B2", "area_percent_of_strongest": "<1", "kinetic_energy_and_motion": "O 87%; shifts H₂O groups"}, {"frequency_cm-1": 287, "symmetry": "A1", "area_percent_of_strongest": 1, "kinetic_energy_and_motion": "O 86%; shifts H₂O groups"}, {"frequency_cm-1": 309, "symmetry": "A1", "area_percent_of_strongest": "<1", "kinetic_energy_and_motion": "O 90%; shifts H₂O groups"}, {"frequency_cm-1": 318, "symmetry": "A2", "area_percent_of_strongest": 2, "kinetic_energy_and_motion": "O 84%; shifts H₂O groups"}, {"frequency_cm-1": 321, "symmetry": "B1", "area_percent_of_strongest": 1, "kinetic_energy_and_motion": "O 88%; shifts H₂O groups"}, {"frequency_cm-1": 322, "symmetry": "B2", "area_percent_of_strongest": 1, "kinetic_energy_and_motion": "O 91%; shifts H₂O groups"}, {"frequency_cm-1": 334, "symmetry": "A1", "area_percent_of_strongest": 1, "kinetic_energy_and_motion": "O 88%; shifts H₂O groups"}, {"frequency_cm-1": 340, "symmetry": "B2", "area_percent_of_strongest": "<1", "kinetic_energy_and_motion": "O 83%; shifts H₂O groups"}, {"frequency_cm-1": 350, "symmetry": "B1", "area_percent_of_strongest": "<1", "kinetic_energy_and_motion": "O 85%; shifts H₂O groups"}, {"frequency_cm-1": 370, "symmetry": "A2", "area_percent_of_strongest": "<1", "kinetic_energy_and_motion": "O 91%; shifts H₂O groups"}, {"frequency_cm-1": 390, "symmetry": "B2", "area_percent_of_strongest": "<1", "kinetic_energy_and_motion": "O 59%, Mg 34%; stretches Mg–O"}, {"frequency_cm-1": 393, "symmetry": "A1", "area_percent_of_strongest": "<1", "kinetic_energy_and_motion": "O 82%; shifts H₂O groups"}, {"frequency_cm-1": 395, "symmetry": "B2", "area_percent_of_strongest": "<1", "kinetic_energy_and_motion": "O 84%; shifts H₂O groups"}, {"frequency_cm-1": 405, "symmetry": "A1", "area_percent_of_strongest": "<1", "kinetic_energy_and_motion": "O 53%, Mg 38%; shifts H₂O groups"}, {"frequency_cm-1": 427, "symmetry": "A2", "area_percent_of_strongest": "<1", "kinetic_energy_and_motion": "O 95%; bends PO₄ groups"}, {"frequency_cm-1": 440, "symmetry": "B1", "area_percent_of_strongest": 2, "kinetic_energy_and_motion": "O 95%; bends PO₄ groups"}, {"frequency_cm-1": 447, "symmetry": "B2", "area_percent_of_strongest": 1, "kinetic_energy_and_motion": "O 65%, Mg 30%; stretches Mg–O"}, {"frequency_cm-1": 454, "symmetry": "A1", "area_percent_of_strongest": "<1", "kinetic_energy_and_motion": "O 54%, Mg 39%; stretches Mg–O"}, {"frequency_cm-1": 477, "symmetry": "B1", "area_percent_of_strongest": "<1", "kinetic_energy_and_motion": "O 50%, Mg 41%; stretches Mg–O"}, {"frequency_cm-1": 482, "symmetry": "A1", "area_percent_of_strongest": "<1", "kinetic_energy_and_motion": "O 91%; bends PO₄ groups"}, {"frequency_cm-1": 487, "symmetry": "A2", "area_percent_of_strongest": "<1", "kinetic_energy_and_motion": "O 52%, Mg 40%; stretches Mg–O"}, {"frequency_cm-1": 493, "symmetry": "B2", "area_percent_of_strongest": 2, "kinetic_energy_and_motion": "O 69%, Mg 23%; stretches Mg–O"}, {"frequency_cm-1": 551, "symmetry": "A1", "area_percent_of_strongest": 1, "kinetic_energy_and_motion": "O 72%, P 23%; bends PO₄ groups"}, {"frequency_cm-1": 556, "symmetry": "B2", "area_percent_of_strongest": 1, "kinetic_energy_and_motion": "O 74%, P 22%; bends PO₄ groups"}, {"frequency_cm-1": 561, "symmetry": "A2", "area_percent_of_strongest": 3, "kinetic_energy_and_motion": "O 72%, P 22%; bends PO₄ groups"}, {"frequency_cm-1": 566, "symmetry": "B1", "area_percent_of_strongest": "<1", "kinetic_energy_and_motion": "O 74%, P 20%; bends PO₄ groups"}, {"frequency_cm-1": 575, "symmetry": "A1", "area_percent_of_strongest": 2, "kinetic_energy_and_motion": "O 77%, P 18%; bends PO₄ groups"}, {"frequency_cm-1": 578, "symmetry": "B2", "area_percent_of_strongest": "<1", "kinetic_energy_and_motion": "O 79%, P 15%; bends PO₄ groups"}, {"frequency_cm-1": 588, "symmetry": "B1", "area_percent_of_strongest": "<1", "kinetic_energy_and_motion": "H 96%; turns H₂O groups"}, {"frequency_cm-1": 593, "symmetry": "A2", "area_percent_of_strongest": "<1", "kinetic_energy_and_motion": "H 94%; turns H₂O groups"}, {"frequency_cm-1": 727, "symmetry": "A2", "area_percent_of_strongest": "<1", "kinetic_energy_and_motion": "H 97%; turns H₂O groups"}, {"frequency_cm-1": 736, "symmetry": "B1", "area_percent_of_strongest": "<1", "kinetic_energy_and_motion": "H 96%; turns H₂O groups"}, {"frequency_cm-1": 755, "symmetry": "B2", "area_percent_of_strongest": "<1", "kinetic_energy_and_motion": "H 96%; turns H₂O groups"}, {"frequency_cm-1": 762, "symmetry": "A1", "area_percent_of_strongest": "<1", "kinetic_energy_and_motion": "H 95%; turns H₂O groups"}, {"frequency_cm-1": 777, "symmetry": "A1", "area_percent_of_strongest": "<1", "kinetic_energy_and_motion": "H 90%; turns H₂O groups"}, {"frequency_cm-1": 779, "symmetry": "A2", "area_percent_of_strongest": "<1", "kinetic_energy_and_motion": "H 97%; turns H₂O groups"}, {"frequency_cm-1": 779, "symmetry": "B1", "area_percent_of_strongest": "<1", "kinetic_energy_and_motion": "H 97%; turns H₂O groups"}, {"frequency_cm-1": 802, "symmetry": "B2", "area_percent_of_strongest": "<1", "kinetic_energy_and_motion": "H 92%; turns H₂O groups"}, {"frequency_cm-1": 802, "symmetry": "B1", "area_percent_of_strongest": "<1", "kinetic_energy_and_motion": "H 97%; turns H₂O groups"}, {"frequency_cm-1": 804, "symmetry": "A2", "area_percent_of_strongest": "<1", "kinetic_energy_and_motion": "H 95%; turns H₂O groups"}, {"frequency_cm-1": 831, "symmetry": "B1", "area_percent_of_strongest": "<1", "kinetic_energy_and_motion": "H 97%; turns H₂O groups"}, {"frequency_cm-1": 833, "symmetry": "A1", "area_percent_of_strongest": 1, "kinetic_energy_and_motion": "H 92%; turns H₂O groups"}, {"frequency_cm-1": 833, "symmetry": "B2", "area_percent_of_strongest": "<1", "kinetic_energy_and_motion": "H 91%; turns H₂O groups"}, {"frequency_cm-1": 839, "symmetry": "A2", "area_percent_of_strongest": "<1", "kinetic_energy_and_motion": "H 98%; turns H₂O groups"}, {"frequency_cm-1": 844, "symmetry": "B1", "area_percent_of_strongest": "<1", "kinetic_energy_and_motion": "H 97%; turns H₂O groups"}, {"frequency_cm-1": 846, "symmetry": "A2", "area_percent_of_strongest": "<1", "kinetic_energy_and_motion": "H 97%; turns H₂O groups"}, {"frequency_cm-1": 853, "symmetry": "A1", "area_percent_of_strongest": "<1", "kinetic_energy_and_motion": "H 94%; turns H₂O groups"}, {"frequency_cm-1": 870, "symmetry": "B2", "area_percent_of_strongest": "<1", "kinetic_energy_and_motion": "H 94%; turns H₂O groups"}, {"frequency_cm-1": 904, "symmetry": "A2", "area_percent_of_strongest": "<1", "kinetic_energy_and_motion": "H 91%; turns H₂O groups"}, {"frequency_cm-1": 904, "symmetry": "B1", "area_percent_of_strongest": "<1", "kinetic_energy_and_motion": "H 89%; turns H₂O groups"}, {"frequency_cm-1": 906, "symmetry": "A2", "area_percent_of_strongest": "<1", "kinetic_energy_and_motion": "H 92%; turns H₂O groups"}, {"frequency_cm-1": 910, "symmetry": "B2", "area_percent_of_strongest": 1, "kinetic_energy_and_motion": "H 67%, O 30%; turns H₂O groups"}, {"frequency_cm-1": 910, "symmetry": "A1", "area_percent_of_strongest": 6, "kinetic_energy_and_motion": "H 69%, O 29%; turns H₂O groups"}, {"frequency_cm-1": 916, "symmetry": "B1", "area_percent_of_strongest": "<1", "kinetic_energy_and_motion": "H 96%; turns H₂O groups"}, {"frequency_cm-1": 929, "symmetry": "A2", "area_percent_of_strongest": "<1", "kinetic_energy_and_motion": "H 93%; turns H₂O groups"}, {"frequency_cm-1": 931, "symmetry": "B2", "area_percent_of_strongest": "<1", "kinetic_energy_and_motion": "O 52%, H 44%"}, {"frequency_cm-1": 934, "symmetry": "B1", "area_percent_of_strongest": "<1", "kinetic_energy_and_motion": "H 94%; turns H₂O groups"}, {"frequency_cm-1": 937, "symmetry": "A1", "area_percent_of_strongest": 12, "kinetic_energy_and_motion": "O 54%, H 40%; stretches P–O"}, {"frequency_cm-1": 970, "symmetry": "A1", "area_percent_of_strongest": 4, "kinetic_energy_and_motion": "H 56%, O 31%; turns H₂O groups"}, {"frequency_cm-1": 973, "symmetry": "B2", "area_percent_of_strongest": "<1", "kinetic_energy_and_motion": "H 47%, O 34%, P 19%"}, {"frequency_cm-1": 980, "symmetry": "A1", "area_percent_of_strongest": 1, "kinetic_energy_and_motion": "H 84%; turns H₂O groups"}, {"frequency_cm-1": 984, "symmetry": "A1", "area_percent_of_strongest": "<1", "kinetic_energy_and_motion": "H 78%; turns H₂O groups"}, {"frequency_cm-1": 984, "symmetry": "B2", "area_percent_of_strongest": "<1", "kinetic_energy_and_motion": "H 79%, O 17%; turns H₂O groups"}, {"frequency_cm-1": 986, "symmetry": "B2", "area_percent_of_strongest": "<1", "kinetic_energy_and_motion": "H 88%; turns H₂O groups"}, {"frequency_cm-1": 993, "symmetry": "B1", "area_percent_of_strongest": "<1", "kinetic_energy_and_motion": "H 94%; turns H₂O groups"}, {"frequency_cm-1": 994, "symmetry": "B2", "area_percent_of_strongest": "<1", "kinetic_energy_and_motion": "H 50%, O 31%, P 19%"}, {"frequency_cm-1": 995, "symmetry": "A1", "area_percent_of_strongest": 2, "kinetic_energy_and_motion": "H 51%, O 34%, P 16%"}, {"frequency_cm-1": 995, "symmetry": "A2", "area_percent_of_strongest": "<1", "kinetic_energy_and_motion": "H 98%; turns H₂O groups"}, {"frequency_cm-1": 1016, "symmetry": "B1", "area_percent_of_strongest": "<1", "kinetic_energy_and_motion": "O 51%, P 34%; stretches P–O antisymmetrically"}, {"frequency_cm-1": 1023, "symmetry": "A2", "area_percent_of_strongest": "<1", "kinetic_energy_and_motion": "O 49%, P 37%; stretches P–O antisymmetrically"}, {"frequency_cm-1": 1042, "symmetry": "A1", "area_percent_of_strongest": "<1", "kinetic_energy_and_motion": "O 50%, P 37%; stretches P–O antisymmetrically"}, {"frequency_cm-1": 1095, "symmetry": "B2", "area_percent_of_strongest": "<1", "kinetic_energy_and_motion": "O 48%, P 36%, H 16%; stretches P–O antisymmetrically"}, {"frequency_cm-1": 1667, "symmetry": "A1", "area_percent_of_strongest": "<1", "kinetic_energy_and_motion": "H 94%; bends H₂O groups"}, {"frequency_cm-1": 1668, "symmetry": "B1", "area_percent_of_strongest": "<1", "kinetic_energy_and_motion": "H 94%; bends H₂O groups"}, {"frequency_cm-1": 1669, "symmetry": "B2", "area_percent_of_strongest": "<1", "kinetic_energy_and_motion": "H 94%; bends H₂O groups"}, {"frequency_cm-1": 1679, "symmetry": "A2", "area_percent_of_strongest": "<1", "kinetic_energy_and_motion": "H 94%; bends H₂O groups"}, {"frequency_cm-1": 1686, "symmetry": "A2", "area_percent_of_strongest": "<1", "kinetic_energy_and_motion": "H 94%; bends H₂O groups"}, {"frequency_cm-1": 1694, "symmetry": "B2", "area_percent_of_strongest": "<1", "kinetic_energy_and_motion": "H 94%; bends H₂O groups"}, {"frequency_cm-1": 1696, "symmetry": "B1", "area_percent_of_strongest": "<1", "kinetic_energy_and_motion": "H 94%; bends H₂O groups"}, {"frequency_cm-1": 1696, "symmetry": "A1", "area_percent_of_strongest": "<1", "kinetic_energy_and_motion": "H 94%; bends H₂O groups"}, {"frequency_cm-1": 1707, "symmetry": "B2", "area_percent_of_strongest": "<1", "kinetic_energy_and_motion": "H 94%; bends H₂O groups"}, {"frequency_cm-1": 1712, "symmetry": "A1", "area_percent_of_strongest": "<1", "kinetic_energy_and_motion": "H 94%; bends H₂O groups"}, {"frequency_cm-1": 1730, "symmetry": "A1", "area_percent_of_strongest": 1, "kinetic_energy_and_motion": "H 94%; bends H₂O groups"}, {"frequency_cm-1": 1740, "symmetry": "B2", "area_percent_of_strongest": "<1", "kinetic_energy_and_motion": "H 94%; bends H₂O groups"}, {"frequency_cm-1": 2970, "symmetry": "B1", "area_percent_of_strongest": 9, "kinetic_energy_and_motion": "H 91%; stretches O–H antisymmetrically"}, {"frequency_cm-1": 2971, "symmetry": "A2", "area_percent_of_strongest": 24, "kinetic_energy_and_motion": "H 91%; stretches O–H antisymmetrically"}, {"frequency_cm-1": 2976, "symmetry": "A1", "area_percent_of_strongest": 12, "kinetic_energy_and_motion": "H 93%; stretches O–H"}, {"frequency_cm-1": 3005, "symmetry": "B2", "area_percent_of_strongest": 10, "kinetic_energy_and_motion": "H 93%; stretches O–H"}, {"frequency_cm-1": 3028, "symmetry": "B1", "area_percent_of_strongest": 2, "kinetic_energy_and_motion": "H 93%; stretches O–H"}, {"frequency_cm-1": 3029, "symmetry": "A2", "area_percent_of_strongest": 8, "kinetic_energy_and_motion": "H 93%; stretches O–H"}, {"frequency_cm-1": 3040, "symmetry": "A1", "area_percent_of_strongest": 17, "kinetic_energy_and_motion": "H 96%; stretches O–H symmetrically"}, {"frequency_cm-1": 3055, "symmetry": "B2", "area_percent_of_strongest": 3, "kinetic_energy_and_motion": "H 95%; stretches O–H symmetrically"}, {"frequency_cm-1": 3080, "symmetry": "B1", "area_percent_of_strongest": 8, "kinetic_energy_and_motion": "H 93%; stretches O–H"}, {"frequency_cm-1": 3091, "symmetry": "A2", "area_percent_of_strongest": 10, "kinetic_energy_and_motion": "H 93%; stretches O–H"}, {"frequency_cm-1": 3130, "symmetry": "A1", "area_percent_of_strongest": 7, "kinetic_energy_and_motion": "H 91%; stretches O–H antisymmetrically"}, {"frequency_cm-1": 3143, "symmetry": "B2", "area_percent_of_strongest": 2, "kinetic_energy_and_motion": "H 93%; stretches O–H"}, {"frequency_cm-1": 3147, "symmetry": "A2", "area_percent_of_strongest": 1, "kinetic_energy_and_motion": "H 95%; stretches O–H"}, {"frequency_cm-1": 3162, "symmetry": "A1", "area_percent_of_strongest": 6, "kinetic_energy_and_motion": "H 93%; stretches O–H"}, {"frequency_cm-1": 3163, "symmetry": "B1", "area_percent_of_strongest": 8, "kinetic_energy_and_motion": "H 95%; stretches O–H"}, {"frequency_cm-1": 3178, "symmetry": "A1", "area_percent_of_strongest": 19, "kinetic_energy_and_motion": "H 95%; stretches O–H"}, {"frequency_cm-1": 3185, "symmetry": "B2", "area_percent_of_strongest": 5, "kinetic_energy_and_motion": "H 94%; stretches O–H"}, {"frequency_cm-1": 3223, "symmetry": "B2", "area_percent_of_strongest": 4, "kinetic_energy_and_motion": "H 95%; stretches O–H symmetrically"}, {"frequency_cm-1": 3231, "symmetry": "B1", "area_percent_of_strongest": 1, "kinetic_energy_and_motion": "H 94%; stretches O–H"}, {"frequency_cm-1": 3238, "symmetry": "A2", "area_percent_of_strongest": 3, "kinetic_energy_and_motion": "H 94%; stretches O–H"}, {"frequency_cm-1": 3311, "symmetry": "A1", "area_percent_of_strongest": 100, "kinetic_energy_and_motion": "H 96%; stretches O–H symmetrically"}, {"frequency_cm-1": 3323, "symmetry": "B2", "area_percent_of_strongest": 5, "kinetic_energy_and_motion": "H 94%; stretches O–H"}, {"frequency_cm-1": 3533, "symmetry": "A1", "area_percent_of_strongest": 9, "kinetic_energy_and_motion": "H 94%; stretches O–H"}, {"frequency_cm-1": 3538, "symmetry": "B2", "area_percent_of_strongest": 4, "kinetic_energy_and_motion": "H 94%; stretches O–H"}], "optical_modes_by_where_symmetry_allows_them": {"Raman": "33A2", "Raman and infrared": "41A1 + 32B1 + 41B2"}, "mean_electronic_permittivity": 2.27}, "ground_state": {"method": "r²SCAN+rVV10", "program": "dft", "energy_above_hull_meV_per_atom": 0, "magnetic_order": "none"}, "notes_on_the_results": {"notes": ["Its lines under 50 cm⁻¹ aren't counted among the strongest, in the shares or in the efficiencies. They lie close to the laser's own line, and their areas go nearly as the inverse square of an unsure frequency. As calculated, and in percent of the strongest line above 50 cm⁻¹, those areas are under 1 at 32, under 1 at 33, 2 at 45 and under 1 at 47 cm⁻¹.", "In the vibration at 3311 cm⁻¹, with the largest move of an atom taken as 0.1 Å, the first-order changes of length include +0.01 to +0.11 Å for O–H (0.98 to 1.00 Å long, and changing most at 0.99).", "For the three strongest lines above 50 cm⁻¹, the sites with at least 15% of the kinetic energy are: H7 (38%) and H4 (28%) in the A1 line at 3311 cm⁻¹; H3 (80%) in the A2 line at 2971 cm⁻¹; H5 (50%) and H7 (32%) in the A1 line at 3178 cm⁻¹. An element's sites are numbered in the structure's order.", "The lowest frequency is too near zero to tell whether the crystal would distort, since for such a vibration a real one under 38 cm⁻¹ can't be told from an imaginary one.", "The polar mode at 32 cm⁻¹ is so soft that a small error in the forces would move it far.", "Polar modes are given at their transverse frequencies, with only the Raman area that is scattered within about 15 cm⁻¹ of those. Their longitudinal and oblique waves scatter at other frequencies, up to 3550 cm⁻¹, and are left out of the lines, the total and the shares."]}, "run_times": {"this_property": ["r²SCAN+rVV10 finite-difference Γ-point phonons with their ground state (50 atoms, 24 k-points): 13 min on 16 vCPUs (Intel Xeon).", "r²SCAN DFPT permittivity and Born charges with their ground state (50 atoms, 24 k-points, further k-points of its own for the field's response): 55 s on 16 vCPUs (Intel Xeon).", "r²SCAN DFPT Raman tensors and χ⁽²⁾ with their ground state (50 atoms, 18 k-points, 32-point k-mesh for the density and further k-points of its own for the field's response): 2.6 min on 16 vCPUs (Intel Xeon).", "Together these used 4.5 vCPU-hours."]}}